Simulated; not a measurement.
{"formula": "LiCeU2Se4", "space_group": "P2/m", "property": "band gap", "method": {"name": "HSE06, without phonons or spin–orbit coupling", "program": "dft", "known_error": "In our tests HSE06 gave no result for about one crystal in 500."}, "notes": ["The remaining notes are on the crystal's structure and ground state.", "r²SCAN leaves the 4f electron of trivalent Ce at the Fermi level, which can make an insulator a metal. A partly filled 4f shell has several states in r²SCAN, and a calculation can end in one that is up to 0.1 eV per atom above the lowest.", "A partly filled 5f shell has several states in r²SCAN, and a calculation can end in one that is up to 0.1 eV per atom above the lowest, with another gap and another ranking of the magnetic orders. In our tests, r²SCAN's volumes for metals with moments on uranium ran from 4% too small to 7% too large.", "DFT can miss strong correlation in the 5f bands of uranium, so the real states at the Fermi level may be quite different.", "r²SCAN can give a metal moments that are too large, or that the real one lacks, and can choose the wrong order."], "caution": "The crystal's structure or ground state is in some doubt; see the notes after the results.", "values": {"band_gap_eV": null}, "structure": {"cell": {"a": 7.156, "b": 4.152, "c": 7.307, "beta": 109.27}, "sites": [["Li", "1a", 0, 0, 0], ["Ce", "1e", 0.5, 0.5, 0], ["U", "1f", 0, 0.5, 0.5], ["U", "1g", 0.5, 0, 0.5], ["Se", "2m", 0.2407, 0, 0.7524], ["Se", "2n", 0.2404, 0.5, 0.2446]], "relaxed_in": "r²SCAN", "starting_structure": "a calculated one from the Alexandria database"}, "ground_state": {"method": "r²SCAN", "program": "dft", "energy_above_hull_meV_per_atom": 18, "band_gap_eV": 0.0, "band_gap_with_spin_orbit_eV": 0.0, "magnetic_order": "ferrimagnetic"}, "notes_on_the_results": {"notes": ["HSE06 gave no result. The electrons did not reach self-consistency.", "The remaining notes are on the crystal's structure and ground state.", "The ground state's moments on uranium are the spins alone, without the orbital moments that spin–orbit coupling brings. The real moments on uranium, and their order, may be quite different, and in many such metals they vanish.", "A distortion to a lower symmetry shifts atoms by up to 0.01 Å, which is averaged out in the structure that is given."]}, "run_times": {"this_property": ["HSE06 single point with band energies, with its SCF unconverged, 8 runs (8 atoms, 84 k-points, bands at 16 k-points, spin-polarised): 2.4 to 11 min each on 16 vCPUs, summing to 45 min.", "PBEsol+U single point, with its SCF unconverged (8 atoms, 12 k-points, spin-polarised): 5.4 min on 4 vCPUs (Intel Xeon).", "PBEsol+U single point, stopped by an error (8 atoms, 12 k-points, spin-polarised): 1.9 min on 16 vCPUs (Intel Xeon).", "PBEsol+U single point, 3 runs (8 atoms, 12 k-points, spin-polarised): 25 s to 7.8 min each on 4 vCPUs (Intel Xeon), summing to 10 min.", "PBEsol+U search for the lowest filling of the orbitals (8 atoms, 12 k-points, spin-polarised, light settings): 3.7 min on 4 vCPUs (Intel Xeon).", "Together these used 14 vCPU-hours."]}}